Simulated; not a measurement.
{"formula": "YSc3Pd8Sn4", "space_group": "R-3m", "property": "Mössbauer parameters", "of": {"nucleus": "119Sn"}, "method": {"name": "r²SCAN", "program": "dft", "known_error": "In our tests its isomer shifts missed 27 measured ones by 0.12 mm/s on average, and its splittings were typically a quarter off, and too large for tin(II)."}, "notes": ["The parameters are for atoms at rest. Velocities are for the γ ray of 23.87 keV. The splitting has the sign of eQVzz, for the excited level's tabulated quadrupole moment Q of −132 mb (Stone, IAEA, INDC(NDS)-0833, 2021). A site's number counts its element's sites in the structure's order.", "The isomer shift is against CaSnO₃ or SnO₂, from the density at the nucleus by a straight line that is fitted to the measured shifts of 27 sites. How well it ranks similar crystals hasn't been tested.", "Spin–orbit coupling is left out, which can move the gradients at and beside Sn. In our tests it moved some heavy elements' by next to nothing, and Bi's in Bi₂Se₃ by over half."], "structure": {"cell": {"a": 4.639, "c": 46.386}, "sites": [["Y", "3a", 0, 0, 0], ["Sc", "3b", 0, 0, 0.5], ["Sc", "6c", 0, 0, 0.2474], ["Pd", "6c", 0, 0, 0.065], ["Pd", "6c", 0, 0, 0.1859], ["Pd", "6c", 0, 0, 0.3051], ["Pd", "6c", 0, 0, 0.4387], ["Sn", "6c", 0, 0, 0.1257], ["Sn", "6c", 0, 0, 0.3768]], "relaxed_in": "r²SCAN", "starting_structure": "a guess, made by putting other elements into another crystal's structure, and relaxing or resizing it with learned potentials"}, "values": {"sites": {"Sn1": {"isomer_shift_mm_per_s": 1.43, "quadrupole_splitting_mm_per_s": 0.18, "Vzz_1e21_V_per_m2": -2.16, "asymmetry": 0, "Vzz_axis": "along c (towards a neighbouring Pd)"}, "Sn2": {"isomer_shift_mm_per_s": 1.5, "quadrupole_splitting_mm_per_s": -0.54, "Vzz_1e21_V_per_m2": 6.5, "asymmetry": 0, "Vzz_axis": "along c (towards a neighbouring Pd)"}}, "mean_isomer_shift_mm_per_s": 1.46}, "ground_state": {"method": "r²SCAN", "program": "dft", "energy_above_hull_meV_per_atom": 6, "magnetic_order": "none"}, "notes_on_the_results": {"notes": ["By Löwdin's projections, Sn1's valence shell holds 1.36 s and 3.17 p electrons, of which the p orbital along the axis of Vzz holds 1.07 electrons, and the two across it 1.05 each on average; Sn2's valence shell holds 1.34 s and 3.11 p electrons, of which the p orbital along the axis of Vzz holds 1.02 electrons, and the two across it 1.05 each on average. These counts move charge from anions to cations, so they compare only between sites with like neighbours, and to about 0.03 electron. In our tests an imbalance of under 0.2 electron followed the gradient poorly. In a few test crystals an s electron was worth about +3.6 mm/s of shift, and a p electron −0.4."]}, "run_times": {"this_property": ["r²SCAN single point with electric field gradients, 2 runs (16 atoms): 15 s (392 k-points) and 18 s (784 k-points) on 16 vCPUs (AMD EPYC).", "r²SCAN single point (16 atoms, 784 k-points): 27 s on 16 vCPUs (AMD EPYC).", "Together these used 16 vCPU-minutes."]}}